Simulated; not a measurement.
{"formula": "Ti2RhIrAs2", "space_group": "Pm", "property": "point defect", "of": {"defect": "S on As's site", "site": ["As", "1b", 0.1239, 0.5, 0.875]}, "method": {"name": "HSE06 supercell at one k-point, with the atoms held where r²SCAN left them after a search in PBEsol, and corrected for its size", "program": "VASP 6.6.1, with our DFT code for the band gap and the permittivities, and pydefect 0.10.1 for the correction"}, "notes": ["Only the nearest neighbours are listed, so longer bonds may be left out.", "The remaining notes are on the crystal's structure and ground state.", "The gap in r²SCAN is typically 20 to 30% too narrow, by our tests."], "structure": {"cell": {"a": 7.2, "b": 4.158, "c": 13.784, "beta": 100.03}, "sites": [["Ti", "1a", 0, 0, 0], ["Ti", "1a", 0.2481, 0, 0.7498], ["Ti", "1a", 0.4985, 0, 0.5006], ["Ti", "1a", 0.7496, 0, 0.2486], ["Ti", "1b", 0.0017, 0.5, 0.5008], ["Ti", "1b", 0.2491, 0.5, 0.2484], ["Ti", "1b", 0.4999, 0.5, 0.0008], ["Ti", "1b", 0.7517, 0.5, 0.751], ["Rh", "1a", 0.187, 0, 0.5628], ["Rh", "1a", 0.6875, 0, 0.0615], ["Rh", "1a", 0.9373, 0, 0.8132], ["Rh", "1b", 0.1865, 0.5, 0.0616], ["Ir", "1a", 0.4375, 0, 0.3124], ["Ir", "1b", 0.4377, 0.5, 0.813], ["Ir", "1b", 0.688, 0.5, 0.5627], ["Ir", "1b", 0.9373, 0.5, 0.3127], ["As", "1a", 0.1251, 0, 0.3755], ["As", "1a", 0.3745, 0, 0.1239], ["As", "1a", 0.6256, 0, 0.8752], ["As", "1a", 0.8759, 0, 0.6259], ["As", "1b", 0.1239, 0.5, 0.875], ["As", "1b", 0.374, 0.5, 0.625], ["As", "1b", 0.6247, 0.5, 0.375], ["As", "1b", 0.8744, 0.5, 0.1241]], "relaxed_in": "r²SCAN", "starting_structure": "a calculated one from the Open Quantum Materials Database"}, "values": {"host_band_gap_eV": 1.73, "stable_charges": [1, 0], "further_charges_may_be_stable": true, "transition_levels": [{"charges": "+1/0", "above_valence_band_eV": 1.58, "below_conduction_band_eV": 0.15}]}, "ground_state": {"method": "r²SCAN", "program": "our DFT code", "energy_above_hull_meV_per_atom": 0, "magnetic_order": "none"}, "notes_on_the_results": {"notes": ["Charges from +1 to −1 were calculated, in a supercell of 96 atoms whose images lie 11.0 Å apart. There, at one mean-value k-point, away from Γ, VASP relaxed ten defect structures with PBEsol, and then, with r²SCAN, the best at each charge that the defect held. A relaxation stops, often at its first step in the second functional, once it is predicted to gain under 4 meV more in the first or 8 meV in the second, and that gain is counted. One that runs out of steps may have up to 50 meV left. The size correction (after Kumagai and Oba) uses a static permittivity of 24. Of three sites it is on the one that is lowest at a charge of +1, by 0.01 and 0.26 eV in PBEsol. Its other charges were started only there, and on another site its levels may differ. Of the eight sites that As has, only three were calculated.", "VASP then ran HSE06 on three of the defect's structures and on the perfect cell, with the atoms held. Those are the states that were stable in r²SCAN or might become so, and the hybrid hasn't tested any other charge. The valence-band top is the perfect cell's highest level, moved by r²SCAN's step from its k-point to the true top, and the gap of 1.7 eV is HSE06's by our DFT code. These values leave out spin–orbit coupling, which narrows the ground state's gap by 0.10 eV.", "As the Fermi level rises through the gap, the defect's charge goes from +1 to 0. (+1/0) lies 1.58 eV above the valence-band top and 0.15 eV below the conduction-band bottom. No negative state was found to be stable in the gap (though the crossing (0/−1) lies only 0.09 eV inside the conduction band).", "Counting from the valence-band top, the study from r²SCAN's energies, in the same gap, has (+1/0) at 1.44 eV.", "At a charge of +1, it has 3 Rh at 2.49 Å, 1 Ir at 2.51 Å and 6 Ti at 2.92 to 2.96 Å, where As had 3 Rh at 2.54 Å, 1 Ir at 2.55 Å and 6 Ti at 2.92 to 2.95 Å. At a charge of 0, with one unpaired electron and 61% of the atoms' spin on three Ti, it has 3 Rh at 2.49 Å, 1 Ir at 2.53 Å and 6 Ti at 2.93 to 2.98 Å, where As had 3 Rh at 2.54 Å, 1 Ir at 2.55 Å and 6 Ti at 2.92 to 2.95 Å.", "This method has missed carriers that trap themselves on low-spin Co in its oxides, so it may miss one on Ir and Rh here, and a level near a band edge may in truth be deeper. At a charge of −1 the extra electrons spread widely from each of the search's usual starting structures that settled in PBEsol, whose conduction band lies too low. So three distorted starting structures were relaxed again at a k-point where that band lies 0.06 eV higher. None gave a settled structure with those electrons localised in the gap. A DX centre isn't ruled out."], "on_the_method": {"known_error": "Twenty donors' levels were 0.13 eV from measured ones on average, but the eight deeper than 0.1 eV were 0.3 off and the worst 1.2."}}, "run_times": {"this_property": ["Our DFT code, r²SCAN single point (24 atoms, 30 k-points): 29 s on 4 vCPUs (AMD EPYC).", "Our DFT code, HSE06 single point with band energies (24 atoms, 40 k-points, bands at 4 k-points): 4.5 min on 32 vCPUs (AMD EPYC).", "Our DFT code, r²SCAN single point with band energies (24 atoms, 48 k-points, bands at 4 k-points): 16 s on 16 vCPUs (AMD EPYC).", "Our DFT code, r²SCAN DFPT Γ-point phonons, permittivity and Born charges with their ground state (24 atoms, 70 k-points, further k-points of its own for the field's response): 5.5 min on 16 vCPUs (AMD EPYC).", "pydefect, finite-size charge corrections, 12 runs: 2 to 4 s each on 4 vCPUs, summing to 32 s.", "Its runs, timed or not, include those on the perfect crystal, and the semilocal search for the defect's structures."]}}